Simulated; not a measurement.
{"formula": "Be2Ge2As3P", "space_group": "C2", "property": "point defect", "of": {"defect": "Be on Ge's site"}, "method": {"name": "r²SCAN supercell at one k-point, searched from several starting structures in PBEsol, corrected for its size, and set against HSE06's band edges", "program": "VASP 6.6.1, with our DFT code for the band edges and the permittivity, and pydefect 0.10.1 for the correction", "known_error": "This sort of defect wasn't checked systematically, but donors' levels deeper than 0.1 eV were 0.4 eV from measured ones on average, and anion vacancies' 0.6 eV; formation energies were 0.5 eV off for Schottky and Frenkel pairs, nearly all in halides, and a like calculation of neutral oxygen vacancies was 0.8 eV off."}, "notes": ["Charges from 0 to −2 were calculated, in a supercell of 48 atoms whose images lie 10.0 Å apart. There, at one mean-value k-point, away from Γ, VASP relaxed six defect structures with PBEsol, and then, with r²SCAN, the best at each charge that the defect held. A relaxation stops, often at its first step in the second functional, once it is predicted to gain under 4 meV more in the first or 8 meV in the second, and that gain is counted. One that runs out of steps may have up to 50 meV left. The size correction (after Kumagai and Oba) uses a static permittivity of 11.7 to 12.0 by axis.", "Only the nearest neighbours are listed, so longer bonds may be left out."], "structure": {"cell": {"a": 11.984, "b": 5.35, "c": 5.342, "beta": 116.46}, "sites": [["Be", "4c", 0.1216, 0, 0.8631], ["Ge", "4c", 0.1235, 0.4864, 0.379], ["As", "2a", 0, 0.7696, 0], ["As", "4c", 0.2501, 0.2428, 0.2199], ["P", "2b", 0, 0.2189, 0.5]], "relaxed_in": "r²SCAN", "starting_structure": "a calculated one from the Open Quantum Materials Database"}, "values": {"host_band_gap_eV": 1.33, "stable_charges": [0, -1, -2], "further_charges_may_be_stable": true, "transition_levels": [{"charges": "0/-1", "above_valence_band_eV": 0.04, "below_conduction_band_eV": 1.29, "kind": "shallow acceptor"}, {"charges": "-1/-2", "above_valence_band_eV": 0.14, "below_conduction_band_eV": 1.19, "kind": "shallow acceptor"}], "formation_energy_with_fermi_level_at_valence_band_top_eV": {"0": 1.59, "-1": 1.63, "-2": 1.77}, "formation_energy_with_fermi_level_in_mid_gap_eV": 0.44, "growth_for_these_energies": {"favours_the_defect": "most", "chemical_potentials_from_elements_at_0_K_eV": {"Be": -0.23, "Ge": -0.16}, "in_equilibrium_with": ["solid BeGeAs₂ from the Materials Project", "solid Be₃P₂ (structure by analogy)", "solid BeP₂ from the Materials Project"]}, "opposite_growth": {"chemical_potentials_from_elements_at_0_K_eV": {"Be": -0.73, "Ge": 0.0}, "in_equilibrium_with": ["solid BeGeP₂ from the Materials Project", "solid GeAs from the Materials Project"], "adds_to_formation_energy_eV": 0.67}}, "ground_state": {"method": "r²SCAN", "program": "our DFT code", "energy_above_hull_meV_per_atom": 3, "magnetic_order": "none"}, "notes_on_the_results": {"notes": ["Aligned by the mean electrostatic potential, HSE06's valence-band top lies 0.21 eV below r²SCAN's, and its conduction-band bottom 0.18 eV above r²SCAN's, whose gap is 0.94 eV with the supercell's settings. Unless it is said below, a deep level stays put while those edges move, so its depth changes by that edge's shift.", "The level (0/−1) is shallow: no deeper state of its hole was found by a search that began in PBEsol, and a hydrogen-like model with a calculated band mass of 0.36 free-electron masses binds it by roughly 0.035 eV. The level (−1/−2) is shallow: no deeper state of its hole was found by a search that began in PBEsol, and a hydrogen-like model with a calculated band mass of 0.36 free-electron masses binds it by roughly 0.14 eV.", "At a charge of −2, it has 1 P at 2.18 Å and 3 As at 2.27 Å, where Ge had 1 P at 2.35 Å and 3 As at 2.43 Å.", "These energies put the crystal 3 meV per atom above its competing phases of other formulas, which is within the functional's error, so it is taken as level with them, which narrows the chemical potentials' range or fixes them.", "No run was made at a positive charge, since the search stops where PBEsol shows no level of the defect's own for more holes, so such a state isn't ruled out.", "With the Fermi level less than 0.44 eV below the conduction-band bottom its energy is below zero, so it would form until it had pushed the Fermi level back.", "The remaining notes are on the crystal's structure and ground state.", "At its size, the gap in r²SCAN is typically 20 to 40% too narrow, by our tests, and can be under half the real one."]}, "run_times": {"this_property": ["Our DFT code, r²SCAN single point (8 atoms, 60 k-points): 11 s on 4 vCPUs (AMD EPYC).", "Our DFT code, HSE06 single point with band energies (8 atoms, 5×5×5 k-mesh, bands at 3 k-points): 99 s on 16 vCPUs (AMD EPYC).", "Our DFT code, r²SCAN single point with band energies (8 atoms, 135 k-points, bands at 4 k-points): 16 s on 4 vCPUs (AMD EPYC).", "Our DFT code, r²SCAN DFPT Γ-point phonons, permittivity and Born charges with their ground state (8 atoms, 128 k-points, 432-point k-mesh for the density and further k-points of its own for the field's response): 1.8 min on 16 vCPUs (AMD EPYC).", "pydefect, finite-size charge corrections, 4 runs: 2 to 3 s each on 4 vCPUs (AMD EPYC), summing to 10 s.", "Its runs, timed or not, include those on the perfect crystal, and any on an element, but not those behind its hull of competing phases."]}}